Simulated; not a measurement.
{"formula": "YScIrO6", "space_group": "P-31c", "property": "lattice thermal conductivity", "of": {"temperature_K": 300}, "method": {"name": "the phonons' Boltzmann equation with three-phonon, four-phonon and isotope scattering but none by spins, and wave-like tunnelling between branches, on forces from r²SCAN", "program": "The DFT code, phono3py 4.13 and FourPhonon 1.3, with our own scripts for the force constants", "known_error": "In our test of r²SCAN near 300 K on 44 crystals that are bonded in three dimensions, it lay typically 13% above single crystals' measured values and 50% above polycrystals', and one in ten was off by a factor of 2. None of those was a metal or a magnet, or held hydrogen."}, "notes": ["The crystal is taken as perfectly ordered, and any mixing of its elements on one kind of site, as in a solid solution, would usually lower the conductivity, and greatly if their masses differ widely.", "The conductivity is a mean over directions, for the perfect lattice as it is at 0 K, whether or not that survives to this temperature.", "The force constants were fitted to the forces in 40 randomly displaced supercells, with Born charges found by perturbation theory with PBEsol+U, on the crystal as relaxed in that, with a U of 2.5 eV on Ir.", "The strongest bonds set the cubic forces' share, which says little of a loosely held atom.", "The carriers' medians are weighted by the heat that each mode carries, and that of the free path needn't be the product of the other two. These medians follow whichever modes still carry the heat, so more scattering can raise them.", "Branches are counted from the lowest at each wavevector.", "The phonons' mesh has 405 wavevectors, and a listed mode's share of the heat is that of all its equivalent wavevectors together. The modes nearest Γ also stand for the longer waves that the mesh misses, so their shares, and those of the lowest frequencies, depend on the mesh.", "Tunnelling between branches is in the conductivity, and is left out of the shares of the heat and of the medians.", "The heat capacity and the diffusivity too are the vibrations' alone.", "Wavevectors q are in the reciprocal axes of the conventional cell.", "The values leave out spin–orbit coupling.", "The remaining notes are on the crystal's structure and ground state.", "With spin–orbit coupling a gap in r²SCAN is usually too narrow, so it needn't be nearer the real one than the gap without.", "The magnetic orders were compared without spin–orbit coupling, which is strong on Ir, and can change which is lowest.", "r²SCAN can choose the wrong magnetic order, or give one to a crystal that really has none."], "caution": "The crystal's structure or ground state is in some doubt; see the notes after the results.", "values": {"conductivity_W_per_m_K": 6.9, "conductivity_by_axis_W_per_m_K": {"a": 7.5, "b": 7.5, "c": 5.7}, "isotopically_pure_conductivity_W_per_m_K": 6.9, "conductivity_in_100_nm_grains_W_per_m_K": 4.4, "conductivity_by_axis_within_one_100_nm_grain_W_per_m_K": {"a": 4.7, "b": 4.7, "c": 3.9}, "frequency_below_which_heat_is_carried_in_100_nm_grains_cm-1": {"50%": 72, "90%": 204}, "percent_of_heat_by_the_lowest_three_branches_in_100_nm_grains": 61, "lattice_thermal_diffusivity_mm2_per_s": 2.8, "isochoric_heat_capacity_MJ_per_m3_K": 2.49, "heat_carriers": {"median_free_path_nm": 50, "median_speed_km_per_s": 2.8, "median_lifetime_ps": 15, "percent_of_heat_capacity_that_carries_half_the_heat": 0.94}, "frequency_below_which_heat_is_carried_cm-1": {"50%": 62, "90%": 141}, "percent_of_heat_by_frequency_cm-1": {"0 to 25": 4, "25 to 50": 26, "50 to 75": 37, "75 to 100": 16, "100 to 125": 4, "125 to 150": 3, "150 to 175": 2, "175 to 200": 1, "200 to 225": 2, "over 225": 5}, "percent_of_heat_by_branch": {"1": 28, "2": 20, "3": 25, "4": 5, "5": 5, "6": 2, "7 to 54": 14}, "modes_that_carry_the_most_heat": [{"branch": 3, "at": "q = (1/9, 0, 0)", "equivalent_wavevectors": 6, "frequency_cm-1": 53, "speed_km_per_s": 6.3, "lifetime_ps": 32, "percent_of_heat": 9.4}, {"branch": 1, "at": "q = (1/9, 0, 1/5)", "equivalent_wavevectors": 12, "frequency_cm-1": 30, "speed_km_per_s": 2.9, "lifetime_ps": 66, "percent_of_heat": 6.8}, {"branch": 3, "at": "q = (1/9, 0, 1/5)", "equivalent_wavevectors": 12, "frequency_cm-1": 65, "speed_km_per_s": 5.4, "lifetime_ps": 15, "percent_of_heat": 5.4}, {"branch": 1, "at": "q = (1/9, 0, 0)", "equivalent_wavevectors": 6, "frequency_cm-1": 25, "speed_km_per_s": 2.9, "lifetime_ps": 62, "percent_of_heat": 3.9}, {"branch": 2, "at": "q = (1/9, 0, 1/5)", "equivalent_wavevectors": 12, "frequency_cm-1": 36, "speed_km_per_s": 3.4, "lifetime_ps": 26, "percent_of_heat": 3.7}, {"branch": 2, "at": "q = (1/9, 0, 0)", "equivalent_wavevectors": 6, "frequency_cm-1": 31, "speed_km_per_s": 3.7, "lifetime_ps": 26, "percent_of_heat": 2.7}, {"branch": 3, "at": "q = (0, 0, 1/5)", "equivalent_wavevectors": 2, "frequency_cm-1": 36, "speed_km_per_s": 5.0, "lifetime_ps": 45, "percent_of_heat": 2.5}, {"branch": 1, "at": "q = (1/9, 0, 2/5)", "equivalent_wavevectors": 12, "frequency_cm-1": 44, "speed_km_per_s": 2.8, "lifetime_ps": 31, "percent_of_heat": 2.4}], "heat_capacity_weighted_anharmonic_linewidth_percent_of_frequency": 1.5, "cubic_forces_at_classical_thermal_displacements_percent_of_harmonic": 15, "four_phonon_percent_of_heat_carrying_phonons_scattering": 4, "tunnelling_percent_of_conductivity": 4}, "structure": {"cell": {"a": 5.24, "c": 9.632}, "sites": [["Y", "2b", 0, 0, 0], ["Sc", "2c", "1/3", "2/3", 0.25], ["Ir", "2d", "2/3", "1/3", 0.25], ["O", "12i", 0.0241, 0.3661, 0.638]], "relaxed_in": "r²SCAN", "starting_structure": "a calculated one from the Alexandria database"}, "ground_state": {"method": "r²SCAN", "program": "dft", "energy_above_hull_meV_per_atom": 29, "magnetic_order": "antiferromagnetic", "kind_of_order_is_decided_in_this_method": false}, "notes_on_the_results": {"notes": ["The forces are those of the antiferromagnetic state that was calculated, at 0 K. Its spins then have less symmetry than the crystal, so the fit averages the force constants over their domains, and misses the harmonic forces by 1.1%. Heat that the spins carry is left out, and so is their scattering of phonons. That scattering would lower the lattice's part, above all where the spins are disordered. In our test at 300 K, MnF₂, MnO and MnTe, and NiO and Fe₂O₃ with a U, came out at 0.7 to 1.4 times their measured conductivities, but Cr₂O₃ at 3.4 times.", "The conductivity would be 4% higher without four-phonon scattering, and 1% higher in the relaxation-time approximation.", "Our own correction for the longest sound waves, which phono3py's mesh samples poorly, gives 15% of the conductivity.", "The grains' walls are taken to scatter every phonon. The conductivity in grains includes 0.28 W/(m K) of tunnelling, which was calculated again with the walls' scattering added to the modes' widths. The values by axis within one grain include tunnelling.", "Tunnelling isn't calculated again for the mean values without four-phonon scattering and with one isotope of each element, but is held at 0.28 W/(m K).", "By the fitted force constants, the lowest optical mode at Γ is 96 cm⁻¹, moving the atoms mostly perpendicular to c, with 61% of its kinetic energy on Ir, 25% on O and 14% on Sc; and the lowest mode of the waves that double the cell, at M, is 47 cm⁻¹, with 47% of its kinetic energy on Y, 24% on Ir, 16% on Sc and 13% on O. A mode can be low because its atoms are heavy, so these shares needn't show which atom is held most loosely.", "A separate calculation of its harmonic spectrum, by frozen waves, found no imaginary mode at its own wavevectors.", "The remaining notes are on the crystal's structure and ground state.", "The magnetic order is undecided, since the states that were compared may fill their orbitals differently.", "The ground state's band edges weren't searched for again with spin–orbit coupling, so its gap with that may be too wide.", "Without a U, the gap in r²SCAN of a compound with moments on an open d shell can be several times too narrow."]}, "run_times": {"this_property": ["Drawing of randomly displaced supercells: 3 s on 4 vCPUs (Intel Xeon).", "r²SCAN single point, 44 runs (spin-polarised): from 31 s (144 atoms, 4 k-points) to 3.0 min (180 atoms, 9 k-points) on 16 vCPUs (AMD EPYC), summing to 50 min.", "PBEsol+U single point, 6 runs (36 atoms, 24 k-points, spin-polarised): 22 to 44 s each on 4 vCPUs (AMD EPYC), summing to 3.3 min.", "PBEsol+U single point, 2 runs (36 atoms, spin-polarised): 29 s (96 k-points) and 50 s (90 k-points) on 16 vCPUs (AMD EPYC).", "PBEsol+U search for the lowest filling of the orbitals (36 atoms, 6 k-points, spin-polarised, light settings): 36 s on 4 vCPUs (AMD EPYC).", "PBEsol+U relaxation (36 atoms, 54 k-points, spin-polarised, 6 steps): 26 s on 16 vCPUs (AMD EPYC).", "PBEsol+U single point with band energies, 3 runs (36 atoms, 90 k-points, spin-polarised): from 37 s (bands at 27 k-points) to 61 s (bands at 114 k-points) on 16 vCPUs (AMD EPYC), summing to 2.3 min.", "PBEsol+U DFPT permittivity and Born charges with their ground state (36 atoms, 90 k-points, further k-points of its own for the field's response, spin-polarised): 7.1 min on 16 vCPUs (AMD EPYC).", "phono3py and FourPhonon, phonon Boltzmann transport with three-phonon scattering and randomly sampled four-phonon processes, after a fit of force constants to given forces (18 atoms, 405 three-phonon q-points): 4.0 min on 16 vCPUs (AMD EPYC).", "Together these used 18 vCPU-hours."]}}